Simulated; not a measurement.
{"formula": "SrYSe2F", "space_group": "P4/nmm", "property": "electric field gradients and quadrupole couplings", "method": {"name": "r²SCAN", "program": "dft", "known_error": "In our tests on 74 crystals, 83 quadrupole couplings of various elements lay typically 10% from the measured ones, and within 25% four times in five, though small ones can be far off."}, "notes": ["The gradients are for atoms at rest. Vzz is the tensor's principal value of largest size. A coupling is the size of eQVzz/h, for the isotope's tabulated quadrupole moment Q (Stone, IAEA, INDC(NDS)-0833, 2021). A site's number counts its element's sites in the structure's order."], "caution": "The crystal's structure or ground state is in some doubt; see the notes after the results.", "values": {"sites": {"Sr": {"Vzz_1e21_V_per_m2": 2.68, "asymmetry": 0.0, "Vzz_axis": "along c", "isotope": "87Sr", "quadrupole_coupling_size_MHz": 19.7, "highest_NQR_line_MHz": 3.29}, "Y": {"Vzz_1e21_V_per_m2": -8.66, "asymmetry": 0.0}, "Se1": {"Vzz_1e21_V_per_m2": -7.76, "asymmetry": 0.0}, "Se2": {"Vzz_1e21_V_per_m2": -4.42, "asymmetry": 0.0}, "F": {"Vzz_1e21_V_per_m2": 0.51, "asymmetry": 0.0}}}, "structure": {"origin_choice": 2, "cell": {"a": 4.103, "c": 14.429}, "sites": [["Sr", "2c", 0.25, 0.25, 0.0973], ["Y", "2c", 0.25, 0.25, 0.6223], ["Se", "2c", 0.25, 0.25, 0.4094], ["Se", "2c", 0.25, 0.25, 0.8025], ["F", "2a", 0.75, 0.25, 0]], "relaxed_in": "r²SCAN", "starting_structure": "a calculated one from the Alexandria database"}, "ground_state": {"method": "r²SCAN", "program": "dft", "energy_above_hull_meV_per_atom": 93, "magnetic_order": "none"}, "notes_on_the_results": {"notes": ["The remaining notes are on the crystal's structure and ground state.", "In r²SCAN, a gap as narrow as this crystal's is often half the real one, or less."]}, "run_times": {"this_property": ["r²SCAN single point with electric field gradients (10 atoms, 243 k-points): 12 s on 4 vCPUs (AMD EPYC)."]}}